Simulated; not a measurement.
{"formula": "SrMnCoAs2", "space_group": "I-4m2", "property": "band gap", "method": {"name": "HSE06, without phonons or spin–orbit coupling", "program": "dft", "known_error": "In our tests on 44 magnetic insulators of 3d metals, HSE06 missed the measured gap, mostly an edge of absorption, by 0.7 eV on average, and was usually too wide."}, "notes": ["Whether the gap is direct is judged in the zone of the magnetic cell, which is 4 times as large as the crystal's primitive cell and folds its bands.", "HSE06 can open a false gap in a magnetic chalcogenide, pnictide or intermetallic compound of V, Cr, Fe, Co or Ni that is really a metal, or make a real gap far too wide: in one of our tests three times the measured one.", "The remaining notes are on the crystal's structure and ground state.", "r²SCAN puts the magnetic metals Cr, Fe and Co too low in energy beside many of their compounds, so one that has been made can seem unstable, most of all where that element is among its competing phases.", "r²SCAN can give a metal moments that are too large, or that the real one lacks, and can choose the wrong order."], "caution": "The crystal's structure or ground state is in some doubt; see the notes after the results.", "values": {"band_gap_eV": 0.18, "gap_type": "indirect", "least_direct_gap_eV": 0.49}, "structure": {"cell": {"a": 3.995, "c": 12.791}, "sites": [["Sr", "2a", 0, 0, 0], ["Mn", "2c", 0, 0.5, 0.25], ["Co", "2d", 0, 0.5, 0.75], ["As", "4e", 0, 0, 0.3625]], "relaxed_in": "r²SCAN", "starting_structure": "a calculated one from the Open Quantum Materials Database"}, "ground_state": {"method": "r²SCAN", "program": "dft", "energy_above_hull_meV_per_atom": 47, "band_gap_eV": 0.0, "magnetic_order": "antiferromagnetic"}, "notes_on_the_results": {"notes": ["The remaining notes are on the crystal's structure and ground state.", "In its magnetic order, a distortion strains the crystal by up to 1.3% and shifts atoms by up to 0.08 Å, which is averaged out in the structure that is given.", "The ground state's bands, in r²SCAN, touch or overlap only slightly, and that functional can close a real gap."]}, "run_times": {"this_property": ["HSE06 single point with band energies, 2 runs (20 atoms, 75 k-points, spin-polarised): 3.8 min (bands at 5 k-points) and 4.5 min (bands at 10 k-points) on 32 vCPUs (AMD EPYC).", "HSE06 single point (20 atoms, 75 k-points, spin-polarised): 34 min on 32 vCPUs (AMD EPYC).", "Together these used 22 vCPU-hours."]}}